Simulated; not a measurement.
{"formula": "Ca2Sb2S5", "space_group": "P2_1/c", "property": "point defect", "of": {"defect": "La on Ca's site", "site": ["Ca", "4e", 0.3342, 0.231, 0.1672]}, "method": {"name": "HSE06 supercell at one k-point, with the atoms held where r²SCAN+rVV10 left them after a search in PBEsol, and corrected for its size", "program": "VASP 6.6.1, with our DFT code for the band gap and the permittivities, and pydefect 0.10.1 for the correction"}, "notes": ["Charges from +1 to −1 were calculated, in a supercell of 72 atoms whose images lie 11.4 Å apart. There, at one mean-value k-point, away from Γ, VASP relaxed twelve defect structures with PBEsol, and then, with r²SCAN+rVV10, the best at each charge that the defect held. A relaxation stops, often at its first step in the second functional, once it is predicted to gain under 4 meV more in the first or 8 meV in the second, and that gain is counted. One that runs out of steps may have up to 50 meV left. The size correction (after Kumagai and Oba) uses a static permittivity of 12.1 to 19.0 by axis. Of two sites it is on the one that is lowest at a charge of +1, by 0.33 eV in PBEsol. Its other charges were started only there, and on another site its levels may differ.", "Only the nearest neighbours are listed, so longer bonds may be left out.", "A shallow level's depth isn't the hybrid's own, since the model takes its mass and permittivity from the study in r²SCAN.", "The remaining notes are on the crystal's structure and ground state.", "The gap in r²SCAN+rVV10 is typically 20 to 30% too narrow, by our tests."], "caution": "Some of these results are doubtful; see the notes after them.", "structure": {"cell": {"a": 15.04, "b": 5.689, "c": 11.33, "beta": 111.17}, "sites": [["Ca", "4e", 0.1059, 0.2211, 0.3068], ["Ca", "4e", 0.3342, 0.231, 0.1672], ["Sb", "4e", 0.124, 0.7421, 0.5721], ["Sb", "4e", 0.3846, 0.6596, 0.9467], ["S", "4e", 0.0976, 0.7225, 0.2754], ["S", "4e", 0.1209, 0.191, 0.0633], ["S", "4e", 0.2983, 0.7309, 0.1581], ["S", "4e", 0.3044, 0.2206, 0.4033], ["S", "4e", 0.4998, 0.0111, 0.6534]], "relaxed_in": "r²SCAN+rVV10", "starting_structure": "a measured one from the Crystallography Open Database"}, "values": {"host_band_gap_eV": 2.14, "stable_charges": [1, 0], "further_charges_may_be_stable": true, "transition_levels": [{"charges": "+1/0", "above_valence_band_eV": 2.12, "below_conduction_band_eV": 0.02, "kind": "shallow donor"}]}, "ground_state": {"method": "r²SCAN+rVV10", "program": "our DFT code", "energy_above_hull_meV_per_atom": 1, "magnetic_order": "none"}, "notes_on_the_results": {"notes": ["VASP then ran HSE06 on four of the defect's structures and on the perfect cell, with the atoms held. Those are the states that were stable in r²SCAN or might become so, with any other spin that lay lowest in PBEsol but that neither of the two could hold, and the hybrid hasn't tested any other charge. The valence-band top is the perfect cell's highest level, moved by r²SCAN's step from its k-point to the true top, and the gap of 2.1 eV is HSE06's by our DFT code. These values leave out spin–orbit coupling, which narrows the ground state's gap by 0.05 eV.", "As the Fermi level rises through the gap, the defect's charge goes from +1 to 0. (+1/0) is shallow: no deeper state of its electron was found, and a hydrogen-like model with a calculated band mass of 0.38 free-electron masses binds it by roughly 0.023 eV. No negative state was found to be stable in the gap (but no starting structure put a second electron into the first one's distortion).", "Counting from the valence-band top, the study from r²SCAN+rVV10's energies, in the same gap, has (+1/0) at 1.86 eV. That study's energy at a charge of 0 isn't plain r²SCAN's, whose self-interaction tends to spread a carrier. The trapped electron's energy is taken from its orbital, as calculated in the same structure without that carrier. Not all of that study's levels are settled.", "At a charge of +1, it has 7 S at 2.90 to 3.00 Å, where Ca had 7 S at 2.87 to 3.00 Å.", "Where La has a partly filled d or f shell, its levels are less sure, since its structures and spins come from semilocal functionals, and a hybrid too can misplace such a shell. At a charge of −1 the extra electrons spread widely from each of the search's usual starting structures that settled in PBEsol, whose conduction band lies too low. So four distorted starting structures were relaxed again at a k-point where that band lies 0.15 eV higher. The lowest structure that kept those electrons localised was relaxed in r²SCAN+rVV10 at the usual k-point, and kept them there too."], "on_the_method": {"known_error": "Twenty donors' levels were 0.13 eV from measured ones on average, but the eight deeper than 0.1 eV were 0.3 off and the worst 1.2."}}, "run_times": {"this_property": ["Our DFT code, r²SCAN single point (36 atoms, 12 k-points): 28 s on 4 vCPUs (AMD EPYC).", "Our DFT code, r²SCAN single point (36 atoms, 48 k-points): 23 s on 16 vCPUs (AMD EPYC).", "Our DFT code, r²SCAN single point with band energies, 6 runs (36 atoms, 12 k-points): from 13 s (bands at 10 k-points) to 52 s (bands at 60 k-points) on 16 vCPUs (AMD EPYC), summing to 2.6 min.", "Our DFT code, HSE06 single point with band energies (36 atoms, 12 k-points, bands at 2 k-points): 3.6 min on 32 vCPUs (Intel Xeon).", "Our DFT code, r²SCAN single point with band energies (36 atoms, 30 k-points, bands at 4 k-points): 25 s on 16 vCPUs (Intel Xeon).", "Our DFT code, r²SCAN DFPT Γ-point phonons, permittivity and Born charges with their ground state (36 atoms, 18 k-points): 92 min on 16 vCPUs (Intel Xeon).", "pydefect, finite-size charge corrections, 23 runs: 2 to 4 s each on 4 vCPUs, summing to 58 s.", "Its runs, timed or not, include those on the perfect crystal, and the semilocal search for the defect's structures."]}}